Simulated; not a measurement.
{"formula": "CaNb(PO4)2", "space_group": "C2/m", "property": "refractive index and optical absorption", "method": {"name": "r²SCAN by independent particles, moved to HSE06's gap, without excitons, local fields, phonons or spin–orbit coupling", "program": "dft", "known_error": "We have no test on magnets, and in our tests on 54 other crystals with direct gaps over 1.2 eV, it missed the refractive index measured below the gap by 3% on average."}, "notes": ["The onsets share the error of HSE06's gap. In our one test on a magnet of a 4d or 5d metal HSE06's gap was about 2 eV wider than the measured one, and in 44 magnetic insulators of 3d metals it missed by 0.7 eV on average.", "The remaining notes are on the crystal's structure and ground state.", "r²SCAN can choose the wrong magnetic order, or give one to a crystal that really has none."], "caution": "Some of these results are doubtful; see the notes after them.", "values": {"refractive_index_at_long_wavelengths": 1.76, "electronic_permittivity": 3.11, "refractive_index_at_589_nm": 1.8, "refractive_index_at_589_nm_by_polarisation": {"at 19° from c": 1.77, "at 11° from b": 1.8, "at 21° from a": 1.85}, "birefringence_at_long_wavelengths": 0.057, "birefringence_at_589_nm": 0.078, "abbe_number": null, "onset_of_direct_absorption_at_1_per_μm_eV": 2.49, "onset_above_band_gap_eV": 0.12, "onset_of_direct_absorption_at_10_per_μm_eV": 3.53, "direct_absorption_at_589_nm_per_μm": 0, "efficiency_of_an_ideal_solar_cell_0.5_μm_thick_by_direct_absorption_percent": 5.3}, "structure": {"cell": {"a": 8.114, "b": 5.334, "c": 7.141, "beta": 91.82}, "sites": [["Ca", "2a", 0, 0, 0], ["Nb", "2c", 0, 0, 0.5], ["P", "4i", 0.3591, 0, 0.7352], ["O", "4i", 0.2369, 0, 0.563], ["O", "4i", 0.2766, 0, 0.9193], ["O", "8j", 0.0338, 0.26, 0.2833]], "relaxed_in": "r²SCAN", "starting_structure": "a calculated one from the Alexandria database"}, "ground_state": {"method": "r²SCAN", "program": "dft", "energy_above_hull_meV_per_atom": 48, "magnetic_order": "antiferromagnetic"}, "notes_on_the_results": {"notes": ["Every transition is moved up by 1.37 eV, which makes the least direct gap 2.48 eV, as in HSE06. The band gap in HSE06 is 2.36 eV, and without phonons nothing is absorbed between the two.", "The transition across r²SCAN's least direct gap is forbidden or nearly so: its Kane energy 2|p|²/m is under 0.01 eV. No transition at that point up to 3.0 eV higher has a mean Kane energy of 1 eV.", "Some polarisation reaches 1 per μm at 2.48 eV, and each has done so by 3.53 eV. But they don't all reach it at once until 5.34 eV.", "Up to 9 eV, the mean ε₂, smoothed by 0.1 eV, has peaks of 0.24 at 3.1 eV, 0.73 at 3.6 eV, 2.9 at 6.4 eV and 1.6 at 8.6 eV.", "The mean index rises by 0.0174 from 656 to 486 nm, for an Abbe number of 46.3, which doesn't count, since the crystal absorbs at or near those wavelengths.", "Sunlight (AM1.5G) offers 8.0 mA/cm² above the band gap of 2.36 eV, of which a film 500 nm thick on a mirror, with no reflection at its front, absorbs 2.8 by direct transitions. With only the radiative loss of a perfect absorber with that gap, a film's efficiency would be 5.3%. That is as uncertain as the absorption near the edge.", "The shift exceeds the gap that it corrects, so the strength of the absorption near the edge is uncertain. Where that absorption is strong, the index is uncertain too, even at long wavelengths. In a magnet one shift for all transitions is crude, and those within an ion's own shell, which colour many such crystals, are missing.", "The remaining notes are on the crystal's structure and ground state.", "Without a U, the gap in r²SCAN of a compound with moments on an open d shell can be several times too narrow."]}, "run_times": {"this_property": ["HSE06 single point (24 atoms, 32 k-points, spin-polarised): 47 s on 16 vCPUs (AMD EPYC).", "r²SCAN single point with independent-particle optics, 2 runs (24 atoms, 150 k-points, spin-polarised): 48 s (1 k-point for the optics, 51 empty bands) and 16 min (89 empty bands, k·p interpolation between the k-points) on 16 vCPUs (AMD EPYC).", "Together these used 4.7 vCPU-hours."]}}